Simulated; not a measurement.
{"formula": "Ca3Cr2O8", "space_group": "C2", "property": "piezoelectric response", "method": {"name": "r²SCAN+U (U = 1 eV on Cr), from the Berry phases and stresses of strained cells, the Born charges and the vibrations at Γ, at 0 K, with those charges from Berry phases, and with the electronic permittivity in HSE06, in its magnetic order", "program": "dft", "known_error": "In our tests of r²SCAN on three crystals like wurtzite, d₃₃ was 2 to 20% from the measured one, and a soft crystal's coefficients, or those whose electrons' and atoms' parts largely cancel, can be much further off; none of those tests was on a magnet."}, "notes": ["Perturbation theory here doesn't take r²SCAN with spin, so the electronic permittivity, on which k² and g rest in part, is HSE06's. In our tests HSE06's electronic permittivity was 5% below the measured one in MnO, and 7 to 25% below PBEsol+U's in four oxides.", "The coefficients are the independent ones of one domain, in Voigt's notation, with x along a and y in the plane of a and b. e is for a held strain, and d for a free crystal. Both change sign in the inverted crystal.", "The remaining notes are on the crystal's structure and ground state.", "r²SCAN+U can choose the wrong magnetic order, or give one to a crystal that really has none.", "With a U, an order of the d orbitals can distort a crystal far more than it really does."], "structure": {"cell": {"a": 9.536, "b": 5.368, "c": 7.102, "beta": 116.85}, "sites": [["Ca", "2a", 0, 0, 0], ["Ca", "4c", 0.1988, 0.0576, 0.5973], ["Cr", "4c", 0.0971, 0.5557, 0.7893], ["O", "4c", 0.0063, 0.2774, 0.7061], ["O", "4c", 0.0418, 0.7818, 0.321], ["O", "4c", 0.1734, 0.6197, 0.0471], ["O", "4c", 0.2401, 0.5942, 0.7087]], "relaxed_in": "r²SCAN+U (U = 1 eV on Cr)", "starting_structure": "a guess, made by putting other elements into another crystal's structure, and relaxing or resizing it with learned potentials"}, "values": {"largest_longitudinal_e_C_per_m2": 0.83, "largest_longitudinal_d_pC_per_N": 12.1, "largest_shear_d_pC_per_N": 22.6, "size_of_hydrostatic_d_pC_per_N": 1.3, "largest_longitudinal_g_mV_m_per_N": 52.7, "largest_thickness_coupling_k2_percent": 2.1, "largest_shear_thickness_coupling_k2_percent": 6.8, "largest_clamped_film_e31f_C_per_m2": 1.19, "largest_harvesting_figure_GPa": 5.7, "e_C_per_m2": {"e14": 0.0, "e16": 0.74, "e21": 0.86, "e22": -0.53, "e23": -0.1, "e25": 0.24, "e34": 0.14, "e36": 0.03}, "d_pC_per_N": {"d14": 1.3, "d16": 22.4, "d21": 11.2, "d22": -8.6, "d23": -1.3, "d25": 9.4, "d34": 13.6, "d36": 1.0}, "elastic_constants_GPa": {"C11": 138, "C12": 71.7, "C13": 67.1, "C22": 144, "C23": 79.9, "C33": 215, "C44": 10.2, "C55": 25.9, "C66": 33.1, "C15": 2.2, "C25": 1.2, "C35": 11.8, "C46": -0.5}}, "ground_state": {"method": "r²SCAN+U", "program": "dft", "energy_above_hull_meV_per_atom": 52, "magnetic_order": "ferromagnetic"}, "notes_on_the_results": {"notes": ["The longitudinal e is largest in size along (x, y, z) = (0.85, 0.52, 0.10), at +0.83 C/m². Of that, −0.14 comes from the electrons with the atoms held, and +0.97 from the atoms' shifts.", "A plate's most nearly longitudinal thickness vibration has a coupling k² of up to 2.1%, with the plate's normal along (x, y, z) = (0.84, 0.52, 0.18). Along it, the static permittivity with the cell held is 26.1, and the stiffness against stretching is 138 GPa. A shear thickness vibration's k² is up to 6.8%, with the normal along (x, y, z) = (0.95, 0.00, 0.31). Its motion is along (x, y, z) = (0.00, 1.00, 0.00), with an e of 0.69 C/m² in size and a stiffness at zero field of 30.6 GPa. The static permittivity along that normal is 24.3.", "In a film that its substrate holds in the plane, the transverse coefficient e₃₁,f, which is the charge on its faces for a stretch in the plane, is up to 1.19 C/m² in size, with the film's normal along b. With that normal, e₃₁,f is +1.19 C/m² for a stretch along (x, y, z) = (0.97, 0.00, 0.24), against +0.13 for one across that. Of the +1.19, −0.42 comes from the electrons with the atoms held, and +1.61 from the atoms' shifts, to which the vibration at 108 cm⁻¹ (66% Ca and 29% O, by kinetic energy) gives +1.39. The harvesting figure e₃₁,f²/ε is up to 5.7 GPa, with the normal along b, where the film's relative permittivity is 27.8.", "In size, the largest longitudinal d is 12.1 pC/N, along (x, y, z) = (0.83, 0.52, 0.21). The largest voltage coefficient g of a plate with electrodes on its faces, which is d over the free crystal's permittivity, both along its normal, is 52.7 mV m/N, along (x, y, z) = (0.72, 0.48, 0.50). The largest shear coefficient of any cut is 22.6 pC/N in size, with the field along (x, y, z) = (0.99, 0.00, 0.13), and the shear in a plane that contains the field. The hydrostatic coefficient, which is the polarisation that an equal pressure on all sides gives, is 1.3 pC/N in size. For a field along the polar axis, in whichever sense gives the larger result, the least of the three principal strain coefficients is −8.6 pC/N.", "For comparison, the crystal was relaxed again and calculated wholly in PBEsol, with a U of 2.8 eV on Cr. Its volume there is 1.4% smaller. Its gap on the k-mesh is then 0.51 eV. That gives a largest longitudinal e of 0.79 C/m² and d of 13.1 pC/N. That relaxation, and any run in PBEsol with phonons or Berry phases, count in this record's times, but not in its values.", "The remaining notes are on the crystal's structure and ground state.", "The crystal's relaxation began in space group R-3m with 13 atoms in the primitive cell, and didn't keep that symmetry.", "In our tests on oxides of tetravalent or pentavalent Cr, so narrow a gap in r²SCAN with a U was typically a quarter of HSE06's. So it may be several times too narrow, though the only one that we could set against measurement was too wide."]}, "run_times": {"this_property": ["r²SCAN+U finite-difference Γ-point phonons with their ground state, 2 runs (13 atoms, spin-polarised): 28 min (245 k-points) and 76 min (968 k-points) on 16 vCPUs (Intel Xeon).", "r²SCAN+U single point with Berry-phase polarisation, 49 runs (13 atoms, spin-polarised): from 38 s (7×7×7 k-mesh) to 7.2 min (9×9×9 k-mesh) on 16 vCPUs, summing to 76 min.", "HSE06 single point (13 atoms, 48 k-points, spin-polarised): 2.7 min on 16 vCPUs (Intel Xeon).", "HSE06 DFPT permittivity and Born charges with their ground state (13 atoms, 48 k-points, further k-points of its own for the field's response, spin-polarised): 6.3 min on 32 vCPUs (Intel Xeon).", "PBEsol+U single point, 4 runs (13 atoms, spin-polarised): from 8 s (36 k-points, light settings) to 15 s (60 k-points) on 4 vCPUs (AMD EPYC), summing to 45 s.", "PBEsol+U single point, 2 runs (13 atoms, spin-polarised): 16 s (245 k-points) and 17 s (288 k-points) on 16 vCPUs (AMD EPYC).", "PBEsol+U search for the lowest filling of the orbitals, 2 runs (13 atoms, 18 k-points, spin-polarised, light settings): 8 to 57 s each on 4 vCPUs (AMD EPYC).", "PBEsol+U relaxation (13 atoms, 108 k-points, spin-polarised, 6 steps): 12 s on 16 vCPUs (AMD EPYC).", "PBEsol+U single point with band energies, 3 runs (13 atoms, 245 k-points, spin-polarised): from 17 s (bands at 15 k-points) to 39 s (bands at 232 k-points) on 16 vCPUs (AMD EPYC), summing to 74 s.", "PBEsol+U DFPT Γ-point phonons, permittivity and Born charges with their ground state (13 atoms, 245 k-points, further k-points of its own for the field's response, spin-polarised): 3.1 min on 16 vCPUs (Intel Xeon).", "PBEsol+U single point with Berry-phase polarisation, 9 runs (13 atoms, 9×9×9 k-mesh, spin-polarised): 41 s to 2.2 min each on 16 vCPUs (Intel Xeon), summing to 13 min.", "Together these used 57 vCPU-hours."]}}